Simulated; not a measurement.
{"formula": "ZnMnGeO4", "space_group": "Pnma", "property": "thermal expansion", "method": {"name": "the quasi-harmonic approximation to first order (Grüneisen's relation), by finite displacements in r²SCAN+U", "program": "The DFT code for the forces and stresses, with our own scripts for the phonons and their sums", "known_error": "In our test of r²SCAN on 31 insulators without moments, mostly simple and all bonded in three dimensions, the mean coefficient near 300 K was typically 9% from the measured one, and nine in ten were within 20%, while the seven whose axes were compared, all uniaxial, were typically 1 × 10⁻⁶/K off along an axis and 4 at worst, which a crystal that expands more may exceed."}, "notes": ["The phonons are frozen waves at 2 special wavevectors, in supercells of up to 56 atoms, with the crystal pulled and pushed by up to 0.8%.", "The modes and the stiffness are kept as at 0 K, so above 300 K a real crystal's coefficient usually rises further than these do.", "The full quasi-harmonic approximation, which lets the crystal soften as it swells, tends to overshoot in insulators. Here the full approximation takes each frequency as a straight line in the strain. In our test on seven cubic crystals, a fifth to a third of its rise over the first-order value came from that simplification.", "The listed modes are at the volume of 0 K, and their Grüneisen parameters are for pressure from all sides. A single mode's is less sure than a group's, above all at a low frequency.", "Left out are defects, melting and other changes of phase, and any anharmonicity beyond the modes' shift with strain.", "The spins are held in their order of 0 K at every temperature, so the change of volume as that order is lost, as in Invar, is left out too, as is their heat capacity.", "Heat's excitation of an ion's low-lying d or f levels isn't calculated, so where such levels are unequally filled the axes can be far off.", "A mean coefficient is over the directions, and at one temperature unless a range is named. The bulk moduli are Reuss's bound. Those at 0 and 300 K are the static lattice's at those temperatures' volumes, so they have only the softening that comes from swelling. The modes are grouped by frequency, and their Grüneisen parameters are weighted by heat capacity. Those, the thermal pressures and any compliances are at the volume of 0 K with zero-point motion, and the mean coefficient is the thermal pressure over three times the modulus there.", "Wavevectors q are in the reciprocal axes of the conventional cell.", "The remaining notes are on the crystal's structure and ground state.", "In our tests on oxides of divalent Mn or Ni, the gap in r²SCAN with a U was mostly too narrow, by up to 1.8 eV.", "r²SCAN+U can choose the wrong magnetic order, or give one to a crystal that really has none."], "caution": "Some of these results are doubtful; see the notes after them.", "values": {"mean_linear_expansion_at_300_K_1e-6_per_K": 10.3, "expansion_by_axis_at_300_K_1e-6_per_K": {"a": 16.8, "b": 7.5, "c": 6.6}, "thermal_pressure_by_axis_at_300_K_MPa_per_K": {"a": 3.9, "b": 3.6, "c": 3.8}, "compliances_at_0_K_per_TPa": {"S11": 8.95, "S22": 7.21, "S33": 4.77, "S12": -3.26, "S13": -1.67, "S23": -1.47}, "mean_linear_expansion_by_temperature_1e-6_per_K": {"100 K": 5.2, "200 K": 8.8, "300 K": 10.3, "400 K": 11.0, "500 K": 11.4, "700 K": 11.8, "1000 K": 12.0, "1300 K": null}, "mean_linear_expansion_from_300_to_1000_K_1e-6_per_K": 11.5, "fully_quasi_harmonic_expansion_at_300_K_1e-6_per_K": 10.8, "mean_gruneisen_parameter_at_300_K": 1.38, "mean_frequency_by_third_of_the_modes_cm-1": {"lowest": 131, "middle": 287, "highest": 602}, "gruneisen_parameter_by_third_of_the_modes": {"lowest": 1.5, "middle": 1.6, "highest": 0.8}, "part_of_mean_expansion_by_third_of_the_modes_1e-6_per_K": {"lowest": 4.7, "middle": 4.2, "highest": 1.3}, "thermal_pressure_at_300_K_MPa_per_K": 3.8, "zero_point_swelling_percent_of_volume": 0.73, "volume_at_300_K_Å3_per_atom": 11.9, "density_at_300_K_g_per_cm3": 5.12, "static_bulk_modulus_GPa": 126, "bulk_modulus_at_0_K_GPa": 123, "bulk_modulus_at_300_K_GPa": 120, "heat_capacity_at_constant_pressure_at_300_K_J_per_K_mol_atoms": 19.7, "specific_heat_at_300_K_J_per_g_K": 0.538, "calculated_wavevectors": [{"at": "q = (1/2, 0, 0)", "percent_of_zone": 50.0, "modes_as_cm-1_and_gruneisen_parameter": [[34, 4.3], [34, 4.3], [47, 1.9], [47, 1.9], [83, 2.0], [83, 2.0], [83, 1.4], [83, 1.4], [111, 2.4], [111, 2.4], [126, 0.5], [126, 0.5], [128, 1.7], [128, 1.7], [135, 0.7], [135, 0.7], [147, 1.9], [147, 1.9], [159, 2.5], [159, 2.5], [165, 1.7], [165, 1.7], [168, 1.3], [168, 1.3], [188, 1.8], [188, 1.8], [213, 1.65], [213, 1.65], [217, 1.93], [217, 1.93], [228, 1.59], [228, 1.59], [235, 1.71], [235, 1.71], [250, 1.5], [250, 1.5], [254, 1.3], [254, 1.3], [267, 1.72], [267, 1.72], [277, 1.21], [277, 1.21], [282, 1.16], [282, 1.16], [316, 1.4], [316, 1.4], [321, 1.57], [321, 1.57], [334, 1.78], [334, 1.78], [346, 1.2], [346, 1.2], [364, 1.68], [364, 1.68], [397, 0.98], [397, 0.98], [404, 1.0], [404, 1.0], [418, 1.19], [418, 1.19], [429, 0.95], [429, 0.95], [448, 0.87], [448, 0.87], [471, 1.05], [471, 1.05], [471, 0.67], [471, 0.67], [653, 0.6], [653, 0.6], [686, 0.54], [686, 0.54], [699, 0.51], [699, 0.51], [720, 0.57], [720, 0.57], [733, 0.6], [733, 0.6], [740, 0.68], [740, 0.68], [757, 0.79], [757, 0.79], [767, 0.69], [767, 0.69]]}, {"at": "q = (1/2, 0, 1/2)", "percent_of_zone": 50.0, "modes_as_cm-1_and_gruneisen_parameter": [[73, 1.1], [73, 1.1], [91, -0.2], [91, -0.2], [92, -0.1], [92, -0.1], [94, 2.0], [94, 2.0], [109, 0.8], [109, 0.8], [116, 1.3], [116, 1.3], [120, 0.5], [120, 0.5], [153, 0.6], [153, 0.6], [154, 2.4], [154, 2.4], [158, 1.8], [158, 1.8], [169, 2.0], [169, 2.0], [187, 1.97], [187, 1.97], [193, 1.52], [193, 1.52], [194, 1.66], [194, 1.66], [205, 1.55], [205, 1.55], [208, 1.94], [208, 1.94], [226, 1.67], [226, 1.67], [239, 1.38], [239, 1.38], [242, 1.62], [242, 1.62], [261, 2.64], [261, 2.64], [283, 2.47], [283, 2.47], [287, 2.12], [287, 2.12], [292, 1.69], [292, 1.69], [294, 2.27], [294, 2.27], [321, 0.53], [321, 0.53], [338, 0.41], [338, 0.41], [368, 1.12], [368, 1.12], [374, 1.43], [374, 1.43], [398, 1.08], [398, 1.08], [433, 1.11], [433, 1.11], [438, 0.61], [438, 0.61], [456, 0.94], [456, 0.94], [473, 1.08], [473, 1.08], [493, 0.93], [493, 0.93], [671, 0.58], [671, 0.58], [671, 0.62], [671, 0.62], [691, 0.53], [691, 0.53], [693, 0.53], [693, 0.53], [741, 0.53], [741, 0.53], [742, 0.52], [742, 0.52], [768, 0.81], [768, 0.81], [794, 0.77], [794, 0.77]]}]}, "structure": {"cell": {"a": 10.696, "b": 6.187, "c": 4.971}, "sites": [["Zn", "4a", 0, 0, 0], ["Mn", "4c", 0.2231, 0.25, 0.489], ["Ge", "4c", 0.4094, 0.25, 0.9307], ["O", "4c", 0.0577, 0.25, 0.7363], ["O", "4c", 0.4115, 0.25, 0.2805], ["O", "8d", 0.1596, 0.5255, 0.2686]], "relaxed_in": "r²SCAN+U (U = 1.7 eV on Mn)", "starting_structure": "a calculated one from the Materials Project"}, "ground_state": {"method": "r²SCAN+U", "program": "dft", "energy_above_hull_meV_per_atom": 23, "magnetic_order": "antiferromagnetic"}, "notes_on_the_results": {"notes": ["As a check, a set that samples the zone more coarsely (one special wavevector, in a supercell of 56 atoms) gives a mean coefficient of 11.0 × 10⁻⁶/K and a mean Grüneisen parameter of 1.48, both at 300 K. Along an axis the two sets' coefficients differ by up to 0.8 × 10⁻⁶/K. Both sets were chosen by the learned potential PET-OMat, which gives 12.2 × 10⁻⁶/K for the mean coefficient at 300 K, on a structure that the potential relaxed and DFT didn't.", "By 1300 K its length along an axis has changed by over 1.7%, beyond which this first-order theory isn't trusted. At face value, and if the crystal stays solid, its mean coefficient is 12.1 × 10⁻⁶/K at 1300 K, which isn't counted as a result.", "In the coarser set of wavevectors, the Grüneisen parameters of the groups of modes differ by up to 0.32, and their mean frequencies by up to 3%.", "Modes with a negative Grüneisen parameter cancel under 1% of what the rest adds to the mean coefficient. In the coarser set that share is 0%.", "In DFT the crystal has no imaginary mode at the wavevectors that were calculated for these numbers, near the volume that zero-point motion gives it. It is stable throughout the zone in the learned potential PET-OMat, on a structure that the potential relaxed and DFT didn't.", "A separate calculation of its harmonic spectrum, by frozen waves, found no imaginary mode at its own wavevectors."]}, "run_times": {"this_property": ["The learned potential PET-OMat, relaxation, and quasi-harmonic phonons in supercells (28-atom unit cell): 7.6 min on 4 vCPUs (AMD EPYC).", "r²SCAN+U single point, 200 runs (spin-polarised): from 13 s (28 atoms, 105 k-points) to 3.9 min (56 atoms, 45 k-points) on 16 vCPUs, summing to 5.5 h.", "Together these used 88 vCPU-hours."]}}